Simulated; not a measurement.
{"material": "amorphous Al₀.₇Nd₀.₃O₁.₅ on monolayer WS₂", "family": "amorphous insulators on monolayer channels", "design": {"channel": "WS2", "host": "Al", "guest": "Nd", "share": 0.3, "nitrogen": 0}, "what": "one periodic stack of amorphous Al₀.₇Nd₀.₃O₁.₅ and monolayer WS₂, with two interfaces", "formula": "Al35Nd15W12H8O79S24", "method": "A stack is periodic, with one perfect trigonal prismatic sheet of 12 formula units between the two faces of a film of the insulator. The film was melted and quenched alone by the learned potential PET-MAD, with every mass set to 25 u, and four hydrogens on each face, which extra anions balance (two H₂O in an oxide). Restraints kept it within 21 Å, the anions apart, and each hydrogen on an anion near its face. That potential, with D3's dispersion, laid the sheet on the film and set the stack's height. Then r²SCAN+rVV10 relaxed its atoms for up to about eight steps at Γ, and r²SCAN at one other k-point lined up the sheet and the film's middle by the potentials at their atoms. The insulator's edges are medians over 6 cells of the glass alone, which PET-MAD quenched and r²SCAN relaxed. They are from PBE0 with 1/ε∞ of exact exchange, in one snapshot of PET-MAD's zero-point and 300 K vibrations. The sheet is cut from the 2H crystal, as r²SCAN+rVV10 relaxes that. Its edges are the free sheet's in HSE06, each moved as spin–orbit coupling moves r²SCAN's. The code is our DFT code, but for the crystal, the spin–orbit shifts and the glass's ε∞, which are VASP's.", "check_against_measurements": {"summary": "This method failed its check, against 20 barriers for holes by photoemission on MoS₂ and WS₂ of one or more layers. A change of insulator was 1.31 eV off (root mean square), where 0.5 was allowed and predicting no change gives 1.28. The values were 1.0 eV off, and the worst, one each of TiO₂ and ZnO, 2.5 eV. Three changes of channel on silica were 0.95 eV off, against 0.57. Six conduction edges by internal photoemission were from 0.4 eV too low to 1.4 eV too high. These figures are from before hydrogen was tethered to the anions in the melt. The channel's gap, which the barrier for electrons subtracts, is unchecked, as are the density, the permittivity and the bonds.", "properties": {}}, "known_limit": "Where our DFT code holds a lanthanide's 4f shell in the core, it uses pslibrary's PAW files with an added f projector. That projector was set by agreement with VASP, so a repeat in VASP isn't wholly independent.", "caveats": ["The barriers rest on the dipoles of the film's faces, which the potential and the assumed amount of hydrogen set, and the standard errors leave that out. The potential feels no long-range field, and nothing keeps a film unpolarised. So a stack's barriers are for the film's middle, between faces whose own can differ by 2 eV. An insulator that is grown on a sheet may meet it quite differently, and its screening of the sheet's gap isn't included.", "A stack has a gap if r²SCAN gives it over 0.3 eV at its one k-point. The others are averaged in, and the mean is unsound if they are the majority.", "The learned potential treated Nd as La. DFT has Nd with its 4f shell in the core, so the edges leave out any 4f levels.", "By our own rule, a cell is partly crystallised if its cations' strongest Bragg peak is over half a perfect crystal's. Glassy ones have 0.15 to 0.4 of it, and some lie between.", "The hybrid's gaps of these glasses can miss those of real films by about 2 eV either way. Silica's is 9.9 eV against a measured 8.9 (Afanas'ev and Stesmans, 2000).", "The quick quench leaves defects in some films, such as molecules of water, or silicon with under four anions."], "against_photoemission": "This very pair wasn't compared. In the check's Al₂O₃ on monolayer WS₂, the barrier for holes is 0.32 eV above one group's measured value. This design may miss by another amount.", "this_stack": {"electron_barrier_ev": 2.634, "hole_barrier_ev": 1.608, "r2scan_gap_at_one_k_point_ev": 1.666}, "mean_of_all_stacks": {"electron_barrier_ev": 2.487, "hole_barrier_ev": 1.757, "percent_with_a_gap": 100.0}, "partly_crystallised": false, "strongest_bragg_peak_of_the_cations": 0.175, "closest_pair_across_without_hydrogen": {"atoms": "S–O", "angstrom": 2.79}, "hydrogens_on_no_anion": 0, "oxygens_with_two_or_more_hydrogens": 0, "quench_ps": 14.7, "structure_from_learned_potential": {"lattice_angstrom": [[10.97, 0.0, 0.0], [-5.485, 9.5, 0.0], [0.0, 0.0, 26.892]], "sites_fractional": [["W", 0.196, 0.6637, 0.0773], ["S", 0.8628, 0.3299, 0.0186], ["S", 0.8628, 0.3312, 0.135], ["W", 0.3621, 0.995, 0.0774], ["S", 0.0299, 0.6644, 0.0189], ["S", 0.0283, 0.6632, 0.1351], ["W", 0.1966, 0.1638, 0.0764], ["S", 0.8633, 0.8312, 0.019], ["S", 0.8614, 0.8294, 0.1351], ["W", 0.3632, 0.4976, 0.0761], ["S", 0.0292, 0.1634, 0.019], ["S", 0.0313, 0.1644, 0.1355], ["W", 0.5281, 0.8292, 0.0771], ["S", 0.1958, 0.4976, 0.0186], ["S", 0.197, 0.4968, 0.1348], ["W", 0.5309, 0.3311, 0.0755], ["S", 0.1961, 0.9959, 0.0191], ["S", 0.1952, 0.9972, 0.1349], ["W", 0.6953, 0.6633, 0.0762], ["S", 0.3629, 0.3303, 0.0178], ["S", 0.3654, 0.3313, 0.1329], ["W", 0.8638, 0.9974, 0.0776], ["S", 0.5291, 0.6649, 0.018], ["S", 0.529, 0.6627, 0.1346], ["W", 0.6973, 0.1638, 0.0772], ["S", 0.3625, 0.83, 0.0191], ["S", 0.3628, 0.83, 0.1356], ["W", 0.8622, 0.4969, 0.0765], ["S", 0.5287, 0.1607, 0.0191], ["S", 0.5301, 0.1645, 0.1339], ["W", 0.0284, 0.8297, 0.0771], ["S", 0.6967, 0.4975, 0.0177], ["S", 0.6952, 0.4969, 0.134], ["W", 0.0298, 0.3305, 0.077], ["S", 0.6966, 0.9957, 0.0203], ["S", 0.6953, 0.9967, 0.1354], ["Al", 0.3338, 0.4958, 0.7358], ["O", 0.9752, 0.0136, 0.6975], ["O", 0.2518, 0.482, 0.605], ["Al", 0.8262, 0.1512, 0.559], ["O", 0.9581, 0.1023, 0.5687], ["Al", 0.9282, 0.9307, 0.5518], ["O", 0.2687, 0.0269, 0.3241], ["O", 0.3072, 0.3069, 0.2382], ["Nd", 0.1208, 0.2449, 0.6435], ["O", 0.5521, 0.8834, 0.9235], ["Nd", 0.8341, 0.4544, 0.644], ["O", 0.3226, 0.4942, 0.4291], ["O", 0.7813, 0.428, 0.4443], ["Al", 0.2286, 0.7828, 0.5022], ["Al", 0.4786, 0.2311, 0.8502], ["O", 0.4235, 0.7709, 0.6061], ["O", 0.0905, 0.2281, 0.2905], ["O", 0.866, 0.095, 0.3757], ["O", 0.6609, 0.019, 0.5792], ["Nd", 0.6346, 0.1341, 0.7702], ["O", 0.9042, 0.7284, 0.6674], ["Al", 0.4638, 0.2248, 0.6631], ["O", 0.6208, 0.5444, 0.4898], ["Al", 0.5984, 0.8249, 0.7214], ["O", 0.6542, 0.3223, 0.2366], ["Al", 0.2505, 0.5618, 0.4784], ["Al", 0.2842, 0.7133, 0.7731], ["Al", 0.6845, 0.6163, 0.551], ["Al", 0.8341, 0.8336, 0.6887], ["O", 0.6409, 0.0343, 0.8379], ["O", 0.2757, 0.2909, 0.5355], ["Al", 0.7224, 0.5469, 0.4365], ["O", 0.465, 0.5404, 0.8883], ["O", 0.7358, 0.0048, 0.7384], ["Al", 0.5242, 0.971, 0.6217], ["O", 0.8555, 0.7261, 0.4269], ["Al", 0.244, 0.4036, 0.2711], ["Al", 0.5603, 0.5041, 0.3287], ["O", 0.3671, 0.4574, 0.3259], ["O", 0.7884, 0.5452, 0.5694], ["O", 0.5548, 0.0927, 0.3151], ["O", 0.3286, 0.6761, 0.3457], ["O", 0.4991, 0.1224, 0.6184], ["Nd", 0.0891, 0.2125, 0.4769], ["O", 0.6109, 0.3838, 0.681], ["Al", 0.3454, 0.4227, 0.8429], ["O", 0.8831, 0.3198, 0.5825], ["O", 0.3299, 0.8439, 0.2728], ["Nd", 0.6723, 0.1162, 0.9172], ["Nd", 0.357, 0.8831, 0.3822], ["Al", 0.4753, 0.3181, 0.2477], ["O", 0.5527, 0.0098, 0.4282], ["Al", 0.9247, 0.7293, 0.3101], ["Al", 0.0617, 0.7917, 0.6326], ["Al", 0.0349, 0.2116, 0.3524], ["Al", 0.9965, 0.4103, 0.7457], ["O", 0.4381, 0.513, 0.7884], ["O", 0.3233, 0.2273, 0.6325], ["O", 0.5464, 0.3397, 0.3141], ["O", 0.0837, 0.6401, 0.6206], ["O", 0.2382, 0.9128, 0.6463], ["O", 0.5586, 0.513, 0.2494], ["O", 0.5319, 0.5643, 0.591], ["O", 0.1765, 0.3943, 0.8472], ["O", 0.9733, 0.2702, 0.7039], ["Al", 0.3388, 0.936, 0.6997], ["Al", 0.2927, 0.6742, 0.2803], ["O", 0.0067, 0.9691, 0.4906], ["O", 0.3912, 0.061, 0.8179], ["Al", 0.0157, 0.8362, 0.4568], ["O", 0.7385, 0.661, 0.3205], ["Nd", 0.1431, 0.0672, 0.2496], ["O", 0.9872, 0.9041, 0.3359], ["O", 0.978, 0.797, 0.2477], ["Al", 0.52, 0.6861, 0.6332], ["Al", 0.3638, 0.4625, 0.5607], ["Al", 0.5024, 0.579, 0.4524], ["O", 0.3637, 0.5894, 0.2425], ["O", 0.1997, 0.6316, 0.5352], ["O", 0.1368, 0.1609, 0.3898], ["O", 0.1663, 0.9207, 0.4181], ["O", 0.0026, 0.6311, 0.3277], ["O", 0.4029, 0.1159, 0.7168], ["O", 0.8858, 0.4753, 0.7275], ["O", 0.0482, 0.9036, 0.5867], ["O", 0.3349, 0.2583, 0.8408], ["O", 0.292, 0.729, 0.4509], ["O", 0.1364, 0.5011, 0.2775], ["Al", 0.9173, 0.1064, 0.7378], ["Nd", 0.7554, 0.209, 0.4127], ["O", 0.9092, 0.3018, 0.7973], ["O", 0.2554, 0.3159, 0.7199], ["O", 0.4053, 0.5847, 0.5105], ["O", 0.8081, 0.1388, 0.4924], ["Nd", 0.928, 0.4867, 0.518], ["O", 0.5002, 0.9357, 0.6863], ["O", 0.4502, 0.6243, 0.6926], ["Al", 0.0103, 0.2542, 0.8347], ["O", 0.0544, 0.7384, 0.4972], ["Nd", 0.7592, 0.8414, 0.3787], ["O", 0.5916, 0.7624, 0.4387], ["O", 0.6815, 0.8236, 0.6569], ["O", 0.2777, 0.6918, 0.8389], ["O", 0.5453, 0.2192, 0.9055], ["Al", 0.2775, 0.5072, 0.3687], ["O", 0.8259, 0.3368, 0.3263], ["O", 0.1899, 0.5353, 0.7472], ["O", 0.2365, 0.8268, 0.747], ["O", 0.6038, 0.328, 0.8033], ["Al", 0.1462, 0.0134, 0.3688], ["O", 0.3834, 0.1275, 0.2364], ["O", 0.0789, 0.4138, 0.4781], ["Nd", 0.2916, 0.0749, 0.5692], ["O", 0.0162, 0.1283, 0.7931], ["Al", 0.6607, 0.2723, 0.3006], ["O", 0.4701, 0.7919, 0.7688], ["Nd", 0.6749, 0.516, 0.7531], ["Nd", 0.5391, 0.7875, 0.8538], ["O", 0.0854, 0.396, 0.3661], ["O", 0.7222, 0.7519, 0.7418], ["Nd", 0.5663, 0.8938, 0.5018], ["O", 0.925, 0.1846, 0.8931], ["O", 0.7552, 0.7981, 0.5463], ["O", 0.3648, 0.9353, 0.5261], ["Nd", 0.2243, 0.1263, 0.7678], ["Al", 0.2363, 0.6361, 0.5991], ["Al", 0.0033, 0.4729, 0.323], ["Al", 0.3946, 0.0214, 0.282], ["O", 0.5813, 0.5297, 0.397], ["H", 0.6657, 0.2757, 0.2081], ["H", 0.9794, 0.7373, 0.2217], ["H", 0.457, 0.6004, 0.2388], ["H", 0.6575, 0.5672, 0.2417], ["H", 0.3572, 0.9751, 0.8363], ["H", 0.2209, 0.5941, 0.8499], ["H", 0.4534, 0.5163, 0.9229], ["H", 0.9917, 0.2075, 0.9197]]}, "structure_after_r2scan": {"lattice_angstrom": [[10.97, 0.0, 0.0], [-5.485, 9.5, 0.0], [0.0, 0.0, 26.892]], "sites_fractional": [["W", 0.2249, 0.6265, 0.0765], ["S", 0.8915, 0.2926, 0.0176], ["S", 0.8907, 0.2933, 0.1343], ["W", 0.3898, 0.957, 0.0762], ["S", 0.0588, 0.6265, 0.0175], ["S", 0.0568, 0.626, 0.1344], ["W", 0.226, 0.1265, 0.0762], ["S", 0.8919, 0.7941, 0.0169], ["S", 0.8894, 0.7913, 0.1335], ["W", 0.3908, 0.4593, 0.0756], ["S", 0.0589, 0.1265, 0.018], ["S", 0.0583, 0.1252, 0.135], ["W", 0.5566, 0.7933, 0.0754], ["S", 0.2235, 0.4594, 0.0176], ["S", 0.2248, 0.459, 0.1344], ["W", 0.5588, 0.2938, 0.0751], ["S", 0.2248, 0.9595, 0.0176], ["S", 0.223, 0.958, 0.1346], ["W", 0.7241, 0.6265, 0.0746], ["S", 0.3911, 0.2925, 0.0169], ["S", 0.3947, 0.2948, 0.1335], ["W", 0.8911, 0.9595, 0.076], ["S", 0.5564, 0.6268, 0.0168], ["S", 0.558, 0.6267, 0.1334], ["W", 0.7249, 0.1255, 0.076], ["S", 0.3899, 0.792, 0.0171], ["S", 0.3915, 0.7924, 0.1349], ["W", 0.8909, 0.4598, 0.0755], ["S", 0.5561, 0.124, 0.0182], ["S", 0.5581, 0.1263, 0.1339], ["W", 0.0574, 0.7926, 0.0757], ["S", 0.725, 0.4596, 0.0164], ["S", 0.7249, 0.4615, 0.1332], ["W", 0.0581, 0.2927, 0.0764], ["S", 0.7247, 0.9591, 0.0172], ["S", 0.7238, 0.9587, 0.1343], ["Al", 0.329, 0.5069, 0.7365], ["O", 0.9728, 0.0211, 0.696], ["O", 0.2391, 0.484, 0.6054], ["Al", 0.8164, 0.1632, 0.5592], ["O", 0.9532, 0.1194, 0.5686], ["Al", 0.9197, 0.9456, 0.5512], ["O", 0.2585, 0.0356, 0.3261], ["O", 0.2979, 0.3181, 0.2385], ["Nd", 0.1142, 0.2503, 0.644], ["O", 0.5356, 0.8851, 0.9273], ["Nd", 0.8293, 0.4688, 0.6391], ["O", 0.3173, 0.5099, 0.4294], ["O", 0.7774, 0.4377, 0.4474], ["Al", 0.2256, 0.795, 0.5046], ["Al", 0.4845, 0.2404, 0.8464], ["O", 0.4142, 0.7785, 0.6084], ["O", 0.0851, 0.2365, 0.2941], ["O", 0.8593, 0.1045, 0.3793], ["O", 0.6505, 0.0302, 0.5789], ["Nd", 0.6018, 0.105, 0.7661], ["O", 0.9005, 0.734, 0.6645], ["Al", 0.4572, 0.2441, 0.6606], ["O", 0.6145, 0.5562, 0.491], ["Al", 0.6012, 0.8143, 0.7254], ["O", 0.64, 0.3228, 0.2393], ["Al", 0.2442, 0.572, 0.4794], ["Al", 0.2775, 0.7267, 0.7677], ["Al", 0.6786, 0.6308, 0.5518], ["Al", 0.8333, 0.8391, 0.6878], ["O", 0.628, 0.023, 0.8376], ["O", 0.2684, 0.2975, 0.5329], ["Al", 0.7155, 0.5551, 0.4386], ["O", 0.4528, 0.5551, 0.8906], ["O", 0.7297, 0.0022, 0.7385], ["Al", 0.5094, 0.9868, 0.6193], ["O", 0.8511, 0.734, 0.4282], ["Al", 0.2358, 0.4138, 0.2726], ["Al", 0.5517, 0.516, 0.331], ["O", 0.3594, 0.472, 0.3272], ["O", 0.7872, 0.5628, 0.5679], ["O", 0.5379, 0.0953, 0.3165], ["O", 0.3123, 0.689, 0.3466], ["O", 0.4894, 0.1429, 0.6143], ["Nd", 0.0822, 0.2237, 0.4791], ["O", 0.6126, 0.3952, 0.6788], ["Al", 0.3387, 0.4339, 0.8446], ["O", 0.8702, 0.3336, 0.5804], ["O", 0.311, 0.8498, 0.2699], ["Nd", 0.6681, 0.1127, 0.9125], ["Nd", 0.3503, 0.8968, 0.3852], ["Al", 0.4647, 0.327, 0.25], ["O", 0.5442, 0.027, 0.43], ["Al", 0.9156, 0.7429, 0.3131], ["Al", 0.0549, 0.8014, 0.6282], ["Al", 0.0277, 0.2219, 0.356], ["Al", 0.9912, 0.4155, 0.7429], ["O", 0.4222, 0.541, 0.7928], ["O", 0.3221, 0.2535, 0.6286], ["O", 0.5347, 0.3487, 0.3166], ["O", 0.0745, 0.6475, 0.6182], ["O", 0.2326, 0.9238, 0.6398], ["O", 0.5514, 0.5227, 0.2522], ["O", 0.5252, 0.5744, 0.5921], ["O", 0.1664, 0.3937, 0.8502], ["O", 0.9683, 0.2746, 0.7022], ["Al", 0.3244, 0.9531, 0.6955], ["Al", 0.2756, 0.6822, 0.2812], ["O", 0.9952, 0.9799, 0.4893], ["O", 0.3835, 0.0668, 0.8157], ["Al", 0.0103, 0.8462, 0.4588], ["O", 0.7297, 0.6784, 0.3228], ["Nd", 0.1374, 0.0786, 0.2565], ["O", 0.9815, 0.918, 0.3398], ["O", 0.9758, 0.8172, 0.2514], ["Al", 0.5161, 0.699, 0.6341], ["Al", 0.3561, 0.466, 0.5623], ["Al", 0.4958, 0.5912, 0.4541], ["O", 0.3516, 0.6008, 0.2437], ["O", 0.1927, 0.6394, 0.5355], ["O", 0.1317, 0.1739, 0.3938], ["O", 0.1631, 0.931, 0.4202], ["O", 0.985, 0.6351, 0.3275], ["O", 0.3807, 0.1305, 0.7128], ["O", 0.8873, 0.4875, 0.7237], ["O", 0.0421, 0.9198, 0.5849], ["O", 0.3469, 0.2792, 0.8386], ["O", 0.2908, 0.7446, 0.4528], ["O", 0.1224, 0.5064, 0.2789], ["Al", 0.9109, 0.1107, 0.7367], ["Nd", 0.7511, 0.2197, 0.417], ["O", 0.9059, 0.3102, 0.7949], ["O", 0.2537, 0.3286, 0.7206], ["O", 0.3965, 0.5908, 0.5122], ["O", 0.7987, 0.1448, 0.4926], ["Nd", 0.9286, 0.5031, 0.5177], ["O", 0.4922, 0.9701, 0.6844], ["O", 0.4496, 0.6376, 0.6946], ["Al", 0.0016, 0.259, 0.8329], ["O", 0.0511, 0.7508, 0.4994], ["Nd", 0.7581, 0.8532, 0.3833], ["O", 0.5851, 0.7746, 0.4401], ["O", 0.6792, 0.8293, 0.6584], ["O", 0.2617, 0.7043, 0.8343], ["O", 0.551, 0.2267, 0.902], ["Al", 0.2681, 0.5213, 0.3698], ["O", 0.8113, 0.3394, 0.3306], ["O", 0.1836, 0.546, 0.7442], ["O", 0.2275, 0.8386, 0.7422], ["O", 0.6043, 0.3216, 0.7969], ["Al", 0.141, 0.0263, 0.3725], ["O", 0.3699, 0.1356, 0.2383], ["O", 0.0705, 0.4242, 0.4776], ["Nd", 0.2856, 0.0888, 0.5685], ["O", 0.0106, 0.134, 0.7921], ["Al", 0.6456, 0.2762, 0.3044], ["O", 0.4668, 0.8121, 0.7665], ["Nd", 0.7024, 0.5173, 0.7501], ["Nd", 0.5053, 0.7833, 0.854], ["O", 0.0758, 0.4057, 0.3674], ["O", 0.725, 0.7487, 0.7417], ["Nd", 0.56, 0.911, 0.5015], ["O", 0.9144, 0.1898, 0.8917], ["O", 0.7464, 0.8127, 0.5464], ["O", 0.3625, 0.9456, 0.5295], ["Nd", 0.2238, 0.145, 0.7693], ["Al", 0.2289, 0.6418, 0.5995], ["Al", 0.9888, 0.4779, 0.325], ["Al", 0.3805, 0.0256, 0.2825], ["O", 0.5745, 0.5382, 0.3989], ["H", 0.6409, 0.2645, 0.2126], ["H", 0.9938, 0.7608, 0.2283], ["H", 0.4466, 0.616, 0.2408], ["H", 0.6506, 0.5788, 0.2456], ["H", 0.3399, 0.9833, 0.836], ["H", 0.2025, 0.6068, 0.8449], ["H", 0.4459, 0.5341, 0.9254], ["H", 0.9869, 0.2293, 0.9167]]}, "definitions": "The barrier for holes is the channel's valence edge less the insulator's, and that for electrons is the insulator's conduction edge less the channel's. By our own rule, the glass's valence edge passes over one filled level for every 20 anions, which in oxides usually puts it 0.2 to 0.7 eV under the highest, and with nitrogen can put it further. Its conduction edge passes over up to as many empty levels that are spread over fewer than ten atoms.", "run_times": ["r²SCAN and HSE06 on the channel in our DFT code, 2 runs (3 to 12 atoms): 22 to 28 s each on 16 vCPUs (AMD EPYC, Intel Xeon).", "melt, quench and vibrations of the glass with PET-MAD, 6 runs (115 atoms): 969 to 2,540 s each on 4 vCPUs (AMD EPYC, Intel Xeon).", "r²SCAN relaxation of the glass in our DFT code, 6 runs (115 atoms): 91 to 423 s each on 16 vCPUs (AMD EPYC, Intel Xeon).", "levels of the glass in our DFT code, once with HSE06 and twice with dielectric-dependent PBE0, 6 runs (115 atoms): 174 to 506 s each on 16 vCPUs (AMD EPYC, Intel Xeon).", "melt and quench of the film with PET-MAD, 16 runs (137 atoms): 819 to 2,213 s each on 4 vCPUs (AMD EPYC, Intel Xeon).", "relaxation of the sheet on the film with PET-MAD and D3, 16 runs (173 atoms): 257 to 993 s each on 4 vCPUs (AMD EPYC, Intel Xeon).", "r²SCAN+rVV10 relaxation of the stack in our DFT code, 16 runs (173 atoms): 75 to 126 s each on 16 vCPUs (AMD EPYC, Intel Xeon)."]}